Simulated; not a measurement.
{"series": "A free film of polar orthorhombic (Pca2₁) Hf0.5Zr0.5O2 with (111) faces, 5 layers of cations thick, at its crystal's own lattice, with both faces ended alike", "what_changes": "the ending", "about": "These values are gathered from the members' own records, and the series may have further members that aren't given here. A pair of members is compared in the methods that have both. The methods disagree on it if two put it in opposite orders, each by more than any stated margin, and it's otherwise too close to tell if one is within that margin. Signs are counted likewise. A percentage is null where the mean size is within the margin. Agreement between methods doesn't show that they're right.", "quantities": [{"quantity": "the film's gap, in eV", "methods_and_checks": [{"for": ["bare"], "about": "Single points, in VASP unless another code is named, on r²SCAN+rVV10 structures that the learned potential PET-MAD searched, at 0 K with static nuclei. One-shot HSE06 is HSE06's energy and levels on r²SCAN+rVV10's orbitals, without self-consistency. The crystals' ionisation energies in HSE06, one-shot or self-consistent, against 9 from photoemission on oxides and GaN: 7% off on average (our mark is 10%), and 3 are too large in size; the changes between them are 71% off (mark 50%), and 24 of 27 go the right way. This missed our marks. A search with twice the effort, from another seed, found a lower form, by over 0.02 J/m², in 0 of 40 bare films that keep their phase. The largest gain was 0.00 J/m², or 0% of their mean surface energy. The records give the forms so found, but a film with no such start may have missed as much. One-shot gaps are wider than self-consistent ones by 10% in TiO2, 32% in CeO2, and within 5% of them in our other compounds that had both."}, {"for": ["1 × (H2O taken up) on each face", "2 × (H2O taken up) on each face", "3 × (H2O taken up) on each face", "4 × (H2O taken up) on each face", "5 × (H2O taken up) on each face", "6 × (H2O taken up) on each face", "1 × (HF taken up) on each face", "4 × (HF taken up) on each face", "1 × (HCl taken up) on each face", "3 × (HCl taken up) on each face", "1 × (NH3 taken up) on each face", "3 × (NH3 taken up) on each face", "2 × (O replaced by NH) on each face", "4 × (O replaced by NH) on each face"], "about": "Single points, in VASP unless another code is named, on r²SCAN+rVV10 structures that the learned potential PET-MAD searched, at 0 K with static nuclei. One-shot HSE06 is HSE06's energy and levels on r²SCAN+rVV10's orbitals, without self-consistency. The crystals' ionisation energies in HSE06, one-shot or self-consistent, against 9 from photoemission on oxides and GaN: 7% off on average (our mark is 10%), and 3 are too large in size; the changes between them are 71% off (mark 50%), and 24 of 27 go the right way. This missed our marks. A search with twice the effort, from another seed, found a lower form, by over 0.02 J/m², in 3 of 34 films with an ending or moved ions that keep their phase. The largest gain was 0.09 J/m², or 8% of their mean surface energy. The records give the forms so found, but a film with no such start may have missed as much. With hydrogen on the faces, the levels depend on which of several nearly tied arrangements is lowest. In 33 of our first 94 watered films with several forms, those within 0.1 eV of each other differed by over 0.5 eV in the vacuum's step, and by up to 1.9 eV, or 30% of an ionisation energy. One-shot gaps are wider than self-consistent ones by 10% in TiO2, 32% in CeO2, and within 5% of them in our other compounds that had both."}, {"for": ["1 × (O replaced by 2 F) on each face", "2 × (O replaced by 2 F) on each face", "4 × (O replaced by 2 F) on each face", "1 × (O replaced by 2 Cl) on each face", "1 × (3 O replaced by 2 N) on each face", "1 × (O added as a peroxide) on each face", "4 × (O added as a peroxide) on each face"], "about": "Single points, in VASP unless another code is named, on r²SCAN+rVV10 structures that the learned potential PET-MAD searched, at 0 K with static nuclei. One-shot HSE06 is HSE06's energy and levels on r²SCAN+rVV10's orbitals, without self-consistency. The crystals' ionisation energies in HSE06, one-shot or self-consistent, against 9 from photoemission on oxides and GaN: 7% off on average (our mark is 10%), and 3 are too large in size; the changes between them are 71% off (mark 50%), and 24 of 27 go the right way. This missed our marks. A search with twice the effort, from another seed, found a lower form, by over 0.02 J/m², in 3 of 34 films with an ending or moved ions that keep their phase. The largest gain was 0.09 J/m², or 8% of their mean surface energy. The records give the forms so found, but a film with no such start may have missed as much. One-shot gaps are wider than self-consistent ones by 10% in TiO2, 32% in CeO2, and within 5% of them in our other compounds that had both."}], "members": [{"member": "bare", "note": "Its faces have over 11 μC/cm² of uncancelled charge.", "r²SCAN+rVV10": 2.81, "one-shot HSE06": 4.02}, {"member": "1 × (H2O taken up) on each face", "note": "Its faces have over 11 μC/cm² of uncancelled charge.", "r²SCAN+rVV10": 3.27, "one-shot HSE06": 4.5}, {"member": "2 × (H2O taken up) on each face", "note": "Its faces have over 11 μC/cm² of uncancelled charge.", "r²SCAN+rVV10": 3.38, "one-shot HSE06": 4.64}, {"member": "3 × (H2O taken up) on each face", "note": "Its faces have over 11 μC/cm² of uncancelled charge.", "r²SCAN+rVV10": 3.64, "one-shot HSE06": 4.89}, {"member": "4 × (H2O taken up) on each face", "note": "Its faces have over 11 μC/cm² of uncancelled charge. Some of its molecules are on no cation, and its levels depend on how those are turned, so they aren't compared."}, {"member": "5 × (H2O taken up) on each face", "note": "Its faces have over 11 μC/cm² of uncancelled charge. Some of its molecules are on no cation, and its levels depend on how those are turned, so they aren't compared."}, {"member": "6 × (H2O taken up) on each face", "note": "Its faces have over 11 μC/cm² of uncancelled charge. Some of its molecules are on no cation, and its levels depend on how those are turned, so they aren't compared."}, {"member": "1 × (HF taken up) on each face", "note": "Its faces have over 11 μC/cm² of uncancelled charge.", "r²SCAN+rVV10": 3.25, "one-shot HSE06": 4.48}, {"member": "4 × (HF taken up) on each face", "note": "Its faces have over 11 μC/cm² of uncancelled charge. Some of its molecules are on no cation, and its levels depend on how those are turned, so they aren't compared."}, {"member": "1 × (HCl taken up) on each face", "note": "Its faces have over 11 μC/cm² of uncancelled charge.", "r²SCAN+rVV10": 2.95, "one-shot HSE06": 4.12}, {"member": "3 × (HCl taken up) on each face", "note": "Its faces have over 11 μC/cm² of uncancelled charge.", "r²SCAN+rVV10": 2.24, "one-shot HSE06": 3.39}, {"member": "1 × (NH3 taken up) on each face", "note": "Its faces have over 11 μC/cm² of uncancelled charge.", "r²SCAN+rVV10": 2.98, "one-shot HSE06": 4.18}, {"member": "3 × (NH3 taken up) on each face", "note": "Its faces have over 11 μC/cm² of uncancelled charge. The first empty level of the film lies so near the vacuum's that it may be a state of the vacuum.", "r²SCAN+rVV10": 2.48, "one-shot HSE06": 3.15}, {"member": "1 × (O replaced by 2 F) on each face", "note": "Its faces have over 11 μC/cm² of uncancelled charge.", "r²SCAN+rVV10": 3.33, "one-shot HSE06": 4.57}, {"member": "2 × (O replaced by 2 F) on each face", "note": "Its faces have over 11 μC/cm² of uncancelled charge.", "r²SCAN+rVV10": 3.01, "one-shot HSE06": 4.35}, {"member": "4 × (O replaced by 2 F) on each face", "note": "Its faces have over 11 μC/cm² of uncancelled charge.", "r²SCAN+rVV10": 3.89, "one-shot HSE06": 5.18}, {"member": "1 × (O replaced by 2 Cl) on each face", "note": "A film that we count as having left this phase is 0.04 J/m² lower in r²SCAN+rVV10. Its faces have over 11 μC/cm² of uncancelled charge.", "r²SCAN+rVV10": 2.58, "one-shot HSE06": 3.73}, {"member": "2 × (O replaced by NH) on each face", "note": "Its faces have over 11 μC/cm² of uncancelled charge.", "r²SCAN+rVV10": 3.26, "one-shot HSE06": 4.41}, {"member": "4 × (O replaced by NH) on each face", "note": "Its faces have over 11 μC/cm² of uncancelled charge.", "r²SCAN+rVV10": 2.94, "one-shot HSE06": 3.68}, {"member": "1 × (3 O replaced by 2 N) on each face", "note": "Its faces have over 11 μC/cm² of uncancelled charge.", "r²SCAN+rVV10": 2.76, "one-shot HSE06": 3.75}, {"member": "1 × (O added as a peroxide) on each face", "note": "A film that we count as having left this phase is 0.02 J/m² lower in r²SCAN+rVV10. Its faces have over 11 μC/cm² of uncancelled charge.", "r²SCAN+rVV10": 2.02, "one-shot HSE06": 3.48}, {"member": "4 × (O added as a peroxide) on each face", "note": "Its faces have over 11 μC/cm² of uncancelled charge.", "r²SCAN+rVV10": 2.42, "one-shot HSE06": 3.97}], "agreement": {"margin": 0.05, "one-shot HSE06 against r²SCAN+rVV10": {"on_each_member's_sign": {"agree": 18, "disagree": 0}, "on_each_pair's_order": {"agree": 132, "disagree": 9, "too_close_to_tell": 12}, "mean_difference": 1.18, "mean_absolute_difference_as_percent_of_the_mean_size": 40.0, "mean_absolute_difference_in_changes_between_members_as_percent_of_their_mean_size": 39.2}}}, {"quantity": "the vacuum's level beside the polarisation's negative face, over that beside its positive one, in eV", "methods_and_checks": [{"for": ["bare"], "about": "Single points, in VASP unless another code is named, on r²SCAN+rVV10 structures that the learned potential PET-MAD searched, at 0 K with static nuclei. One-shot HSE06 is HSE06's energy and levels on r²SCAN+rVV10's orbitals, without self-consistency. It hasn't been checked against measurements. A search with twice the effort, from another seed, found a lower form, by over 0.02 J/m², in 0 of 40 bare films that keep their phase. The largest gain was 0.00 J/m², or 0% of their mean surface energy. The records give the forms so found, but a film with no such start may have missed as much."}, {"for": ["1 × (H2O taken up) on each face", "2 × (H2O taken up) on each face", "3 × (H2O taken up) on each face", "1 × (HF taken up) on each face", "1 × (HCl taken up) on each face", "3 × (HCl taken up) on each face", "1 × (NH3 taken up) on each face", "3 × (NH3 taken up) on each face", "2 × (O replaced by NH) on each face", "4 × (O replaced by NH) on each face"], "about": "Single points, in VASP unless another code is named, on r²SCAN+rVV10 structures that the learned potential PET-MAD searched, at 0 K with static nuclei. One-shot HSE06 is HSE06's energy and levels on r²SCAN+rVV10's orbitals, without self-consistency. It hasn't been checked against measurements. A search with twice the effort, from another seed, found a lower form, by over 0.02 J/m², in 3 of 34 films with an ending or moved ions that keep their phase. The largest gain was 0.09 J/m², or 8% of their mean surface energy. The records give the forms so found, but a film with no such start may have missed as much. With hydrogen on the faces, the levels depend on which of several nearly tied arrangements is lowest. In 33 of our first 94 watered films with several forms, those within 0.1 eV of each other differed by over 0.5 eV in the vacuum's step, and by up to 1.9 eV, or 30% of an ionisation energy."}, {"for": ["1 × (O replaced by 2 F) on each face", "2 × (O replaced by 2 F) on each face", "4 × (O replaced by 2 F) on each face", "1 × (O replaced by 2 Cl) on each face", "1 × (3 O replaced by 2 N) on each face", "1 × (O added as a peroxide) on each face", "4 × (O added as a peroxide) on each face"], "about": "Single points, in VASP unless another code is named, on r²SCAN+rVV10 structures that the learned potential PET-MAD searched, at 0 K with static nuclei. One-shot HSE06 is HSE06's energy and levels on r²SCAN+rVV10's orbitals, without self-consistency. It hasn't been checked against measurements. A search with twice the effort, from another seed, found a lower form, by over 0.02 J/m², in 3 of 34 films with an ending or moved ions that keep their phase. The largest gain was 0.09 J/m², or 8% of their mean surface energy. The records give the forms so found, but a film with no such start may have missed as much."}], "members": [{"member": "bare", "note": "Its faces have over 11 μC/cm² of uncancelled charge.", "r²SCAN+rVV10": 1.9, "r²SCAN": 1.91, "PBEsol": 1.73, "LDA": 1.74}, {"member": "1 × (H2O taken up) on each face", "note": "Its faces have over 11 μC/cm² of uncancelled charge.", "r²SCAN+rVV10": 1.74, "r²SCAN": 1.74, "PBEsol": 1.6, "LDA": 1.61}, {"member": "2 × (H2O taken up) on each face", "note": "Its faces have over 11 μC/cm² of uncancelled charge.", "r²SCAN+rVV10": 1.43, "r²SCAN": 1.44, "PBEsol": 1.3, "LDA": 1.31}, {"member": "3 × (H2O taken up) on each face", "note": "Its faces have over 11 μC/cm² of uncancelled charge.", "r²SCAN+rVV10": 1.8, "r²SCAN": 1.8, "PBEsol": 1.62, "LDA": 1.64}, {"member": "1 × (HF taken up) on each face", "note": "Its faces have over 11 μC/cm² of uncancelled charge.", "r²SCAN+rVV10": 1.5, "r²SCAN": 1.51, "PBEsol": 1.36, "LDA": 1.37}, {"member": "1 × (HCl taken up) on each face", "note": "Its faces have over 11 μC/cm² of uncancelled charge.", "r²SCAN+rVV10": 1.6, "r²SCAN": 1.6, "PBEsol": 1.44, "LDA": 1.45}, {"member": "3 × (HCl taken up) on each face", "note": "Its faces have over 11 μC/cm² of uncancelled charge.", "r²SCAN+rVV10": 1.57, "r²SCAN": 1.57, "PBEsol": 1.42, "LDA": 1.43}, {"member": "1 × (NH3 taken up) on each face", "note": "Its faces have over 11 μC/cm² of uncancelled charge.", "r²SCAN+rVV10": 1.54, "r²SCAN": 1.55, "PBEsol": 1.39, "LDA": 1.4}, {"member": "3 × (NH3 taken up) on each face", "note": "Its faces have over 11 μC/cm² of uncancelled charge. The first empty level of the film lies so near the vacuum's that it may be a state of the vacuum.", "r²SCAN+rVV10": 1.34, "r²SCAN": 1.34, "PBEsol": 1.2, "LDA": 1.21}, {"member": "1 × (O replaced by 2 F) on each face", "note": "Its faces have over 11 μC/cm² of uncancelled charge.", "r²SCAN+rVV10": 1.49, "r²SCAN": 1.49, "PBEsol": 1.36, "LDA": 1.36}, {"member": "2 × (O replaced by 2 F) on each face", "note": "Its faces have over 11 μC/cm² of uncancelled charge.", "r²SCAN+rVV10": 3.16, "r²SCAN": 3.17, "PBEsol": 2.88, "LDA": 2.88}, {"member": "4 × (O replaced by 2 F) on each face", "note": "Its faces have over 11 μC/cm² of uncancelled charge.", "r²SCAN+rVV10": 0.5, "r²SCAN": 0.5, "PBEsol": 0.46, "LDA": 0.45}, {"member": "1 × (O replaced by 2 Cl) on each face", "note": "A film that we count as having left this phase is 0.04 J/m² lower in r²SCAN+rVV10. Its faces have over 11 μC/cm² of uncancelled charge.", "r²SCAN+rVV10": 2.21, "r²SCAN": 2.21, "PBEsol": 2.01, "LDA": 2.0}, {"member": "2 × (O replaced by NH) on each face", "note": "Its faces have over 11 μC/cm² of uncancelled charge.", "r²SCAN+rVV10": 1.32, "r²SCAN": 1.32, "PBEsol": 1.22, "LDA": 1.24}, {"member": "4 × (O replaced by NH) on each face", "note": "Its faces have over 11 μC/cm² of uncancelled charge.", "r²SCAN+rVV10": 1.32, "r²SCAN": 1.32, "PBEsol": 1.21, "LDA": 1.24}, {"member": "1 × (3 O replaced by 2 N) on each face", "note": "Its faces have over 11 μC/cm² of uncancelled charge.", "r²SCAN+rVV10": 1.29, "r²SCAN": 1.29, "PBEsol": 1.17, "LDA": 1.16}, {"member": "1 × (O added as a peroxide) on each face", "note": "A film that we count as having left this phase is 0.02 J/m² lower in r²SCAN+rVV10. Its faces have over 11 μC/cm² of uncancelled charge.", "r²SCAN+rVV10": 1.89, "r²SCAN": 1.89, "PBEsol": 1.72, "LDA": 1.73}, {"member": "4 × (O added as a peroxide) on each face", "note": "Its faces have over 11 μC/cm² of uncancelled charge.", "r²SCAN+rVV10": 1.13, "r²SCAN": 1.13, "PBEsol": 1.02, "LDA": 1.02}], "agreement": {"margin": 0.05, "all methods": {"on_each_member's_sign": {"agree": 18, "disagree": 0}, "on_each_pair's_order": {"agree": 138, "disagree": 0, "too_close_to_tell": 15}}, "r²SCAN against r²SCAN+rVV10": {"on_each_member's_sign": {"agree": 18, "disagree": 0}, "on_each_pair's_order": {"agree": 139, "disagree": 0, "too_close_to_tell": 14}, "mean_difference": 0.00278, "mean_absolute_difference_as_percent_of_the_mean_size": 0.2, "mean_absolute_difference_in_changes_between_members_as_percent_of_their_mean_size": 0.8}, "PBEsol against r²SCAN+rVV10": {"on_each_member's_sign": {"agree": 18, "disagree": 0}, "on_each_pair's_order": {"agree": 139, "disagree": 0, "too_close_to_tell": 14}, "mean_difference": -0.146, "mean_absolute_difference_as_percent_of_the_mean_size": 9.1, "mean_absolute_difference_in_changes_between_members_as_percent_of_their_mean_size": 9.5}, "LDA against r²SCAN+rVV10": {"on_each_member's_sign": {"agree": 18, "disagree": 0}, "on_each_pair's_order": {"agree": 138, "disagree": 0, "too_close_to_tell": 15}, "mean_difference": -0.138, "mean_absolute_difference_as_percent_of_the_mean_size": 8.7, "mean_absolute_difference_in_changes_between_members_as_percent_of_their_mean_size": 9.6}}}, {"quantity": "the polar shift in the film's middle, as a percentage of the crystal's", "methods_and_checks": [{"for": ["bare"], "about": "Single points, in VASP unless another code is named, on r²SCAN+rVV10 structures that the learned potential PET-MAD searched, at 0 K with static nuclei. One-shot HSE06 is HSE06's energy and levels on r²SCAN+rVV10's orbitals, without self-consistency. It hasn't been checked against measurements. A search with twice the effort, from another seed, found a lower form, by over 0.02 J/m², in 0 of 40 bare films that keep their phase. The largest gain was 0.00 J/m², or 0% of their mean surface energy. The records give the forms so found, but a film with no such start may have missed as much."}, {"for": ["1 × (H2O taken up) on each face", "2 × (H2O taken up) on each face", "3 × (H2O taken up) on each face", "4 × (H2O taken up) on each face", "5 × (H2O taken up) on each face", "6 × (H2O taken up) on each face", "1 × (HF taken up) on each face", "4 × (HF taken up) on each face", "1 × (HCl taken up) on each face", "3 × (HCl taken up) on each face", "1 × (NH3 taken up) on each face", "3 × (NH3 taken up) on each face", "2 × (O replaced by NH) on each face", "4 × (O replaced by NH) on each face"], "about": "Single points, in VASP unless another code is named, on r²SCAN+rVV10 structures that the learned potential PET-MAD searched, at 0 K with static nuclei. One-shot HSE06 is HSE06's energy and levels on r²SCAN+rVV10's orbitals, without self-consistency. It hasn't been checked against measurements. A search with twice the effort, from another seed, found a lower form, by over 0.02 J/m², in 3 of 34 films with an ending or moved ions that keep their phase. The largest gain was 0.09 J/m², or 8% of their mean surface energy. The records give the forms so found, but a film with no such start may have missed as much. With hydrogen on the faces, the levels depend on which of several nearly tied arrangements is lowest. In 33 of our first 94 watered films with several forms, those within 0.1 eV of each other differed by over 0.5 eV in the vacuum's step, and by up to 1.9 eV, or 30% of an ionisation energy."}, {"for": ["1 × (O replaced by 2 F) on each face", "2 × (O replaced by 2 F) on each face", "4 × (O replaced by 2 F) on each face", "1 × (O replaced by 2 Cl) on each face", "1 × (3 O replaced by 2 N) on each face", "1 × (O added as a peroxide) on each face", "4 × (O added as a peroxide) on each face"], "about": "Single points, in VASP unless another code is named, on r²SCAN+rVV10 structures that the learned potential PET-MAD searched, at 0 K with static nuclei. One-shot HSE06 is HSE06's energy and levels on r²SCAN+rVV10's orbitals, without self-consistency. It hasn't been checked against measurements. A search with twice the effort, from another seed, found a lower form, by over 0.02 J/m², in 3 of 34 films with an ending or moved ions that keep their phase. The largest gain was 0.09 J/m², or 8% of their mean surface energy. The records give the forms so found, but a film with no such start may have missed as much."}], "members": [{"member": "bare", "note": "Its faces have over 11 μC/cm² of uncancelled charge.", "r²SCAN+rVV10": 75.0}, {"member": "1 × (H2O taken up) on each face", "note": "Its faces have over 11 μC/cm² of uncancelled charge.", "r²SCAN+rVV10": 71.0}, {"member": "2 × (H2O taken up) on each face", "note": "Its faces have over 11 μC/cm² of uncancelled charge.", "r²SCAN+rVV10": 74.0}, {"member": "3 × (H2O taken up) on each face", "note": "Its faces have over 11 μC/cm² of uncancelled charge.", "r²SCAN+rVV10": 73.0}, {"member": "4 × (H2O taken up) on each face", "note": "Its faces have over 11 μC/cm² of uncancelled charge. Some of its molecules are on no cation, and its levels depend on how those are turned, so they aren't compared.", "r²SCAN+rVV10": 74.0}, {"member": "5 × (H2O taken up) on each face", "note": "Its faces have over 11 μC/cm² of uncancelled charge. Some of its molecules are on no cation, and its levels depend on how those are turned, so they aren't compared.", "r²SCAN+rVV10": 74.0}, {"member": "6 × (H2O taken up) on each face", "note": "Its faces have over 11 μC/cm² of uncancelled charge. Some of its molecules are on no cation, and its levels depend on how those are turned, so they aren't compared.", "r²SCAN+rVV10": 75.0}, {"member": "1 × (HF taken up) on each face", "note": "Its faces have over 11 μC/cm² of uncancelled charge.", "r²SCAN+rVV10": 71.0}, {"member": "4 × (HF taken up) on each face", "note": "Its faces have over 11 μC/cm² of uncancelled charge. Some of its molecules are on no cation, and its levels depend on how those are turned, so they aren't compared.", "r²SCAN+rVV10": 77.0}, {"member": "1 × (HCl taken up) on each face", "note": "Its faces have over 11 μC/cm² of uncancelled charge.", "r²SCAN+rVV10": 71.0}, {"member": "3 × (HCl taken up) on each face", "note": "Its faces have over 11 μC/cm² of uncancelled charge.", "r²SCAN+rVV10": 75.0}, {"member": "1 × (NH3 taken up) on each face", "note": "Its faces have over 11 μC/cm² of uncancelled charge.", "r²SCAN+rVV10": 74.0}, {"member": "3 × (NH3 taken up) on each face", "note": "Its faces have over 11 μC/cm² of uncancelled charge. The first empty level of the film lies so near the vacuum's that it may be a state of the vacuum.", "r²SCAN+rVV10": 78.0}, {"member": "1 × (O replaced by 2 F) on each face", "note": "Its faces have over 11 μC/cm² of uncancelled charge.", "r²SCAN+rVV10": 70.0}, {"member": "2 × (O replaced by 2 F) on each face", "note": "Its faces have over 11 μC/cm² of uncancelled charge.", "r²SCAN+rVV10": 76.0}, {"member": "4 × (O replaced by 2 F) on each face", "note": "Its faces have over 11 μC/cm² of uncancelled charge.", "r²SCAN+rVV10": 81.0}, {"member": "1 × (O replaced by 2 Cl) on each face", "note": "A film that we count as having left this phase is 0.04 J/m² lower in r²SCAN+rVV10. Its faces have over 11 μC/cm² of uncancelled charge.", "r²SCAN+rVV10": 72.0}, {"member": "2 × (O replaced by NH) on each face", "note": "Its faces have over 11 μC/cm² of uncancelled charge.", "r²SCAN+rVV10": 79.0}, {"member": "4 × (O replaced by NH) on each face", "note": "Its faces have over 11 μC/cm² of uncancelled charge.", "r²SCAN+rVV10": 76.0}, {"member": "1 × (3 O replaced by 2 N) on each face", "note": "Its faces have over 11 μC/cm² of uncancelled charge.", "r²SCAN+rVV10": 72.0}, {"member": "1 × (O added as a peroxide) on each face", "note": "A film that we count as having left this phase is 0.02 J/m² lower in r²SCAN+rVV10. Its faces have over 11 μC/cm² of uncancelled charge.", "r²SCAN+rVV10": 75.0}, {"member": "4 × (O added as a peroxide) on each face", "note": "Its faces have over 11 μC/cm² of uncancelled charge.", "r²SCAN+rVV10": 73.0}]}, {"quantity": "the film's energy over the compound's usual crystal, against free H2O at 0 K, in meV per cation", "methods_and_checks": ["Single points, in VASP unless another code is named, on r²SCAN+rVV10 structures that the learned potential PET-MAD searched, at 0 K with static nuclei. One-shot HSE06 is HSE06's energy and levels on r²SCAN+rVV10's orbitals, without self-consistency. r²SCAN+rVV10's adsorption energies of water, with no vibrations, against 10 heats measured on oxides' powders: 39% off on average (our mark is 25%), and 10 are too large in size; the changes between them are 59% off (mark 50%), and 26 of 33 go the right way. This missed our marks. r²SCAN+rVV10's adsorption energies of water and ammonia, with no vibrations, against 6 from thermal desorption off single faces of TiO2 and MgO: 24% off on average (our mark is 25%), and 5 are too large in size; the changes between them are 40% off (mark 50%), and 6 of 6 go the right way. This met our marks. r²SCAN+rVV10's surface energies with water, against 7 measured on powders: 62% off on average (our mark is 25%), and 0 are too large in size; the changes between them are 92% off (mark 50%), and 13 of 17 go the right way. This missed our marks. A search with twice the effort, from another seed, found a lower form, by over 0.02 J/m², in 3 of 34 films with an ending or moved ions that keep their phase. The largest gain was 0.09 J/m², or 8% of their mean surface energy. The records give the forms so found, but a film with no such start may have missed as much."], "members": [{"member": "1 × (H2O taken up) on each face", "note": "Its faces have over 11 μC/cm² of uncancelled charge.", "r²SCAN+rVV10": 337.6, "r²SCAN": 296.6, "PBEsol": 279.1, "LDA": 292.7, "one-shot HSE06": 287.7}, {"member": "2 × (H2O taken up) on each face", "note": "Its faces have over 11 μC/cm² of uncancelled charge.", "r²SCAN+rVV10": 204.6, "r²SCAN": 180.1, "PBEsol": 159.7, "LDA": 129.1, "one-shot HSE06": 188.9}, {"member": "3 × (H2O taken up) on each face", "note": "Its faces have over 11 μC/cm² of uncancelled charge.", "r²SCAN+rVV10": 78.6, "r²SCAN": 68.4, "PBEsol": 56.3, "LDA": -10.7, "one-shot HSE06": 96.2}, {"member": "4 × (H2O taken up) on each face", "note": "Its faces have over 11 μC/cm² of uncancelled charge. Some of its molecules are on no cation, and its levels depend on how those are turned, so they aren't compared.", "r²SCAN+rVV10": -11.1, "r²SCAN": -7.5, "PBEsol": -23.8, "LDA": -125.4, "one-shot HSE06": 36.8}, {"member": "5 × (H2O taken up) on each face", "note": "Its faces have over 11 μC/cm² of uncancelled charge. Some of its molecules are on no cation, and its levels depend on how those are turned, so they aren't compared.", "r²SCAN+rVV10": -85.0, "r²SCAN": -69.3, "PBEsol": -91.3, "LDA": -225.9, "one-shot HSE06": -10.3}, {"member": "6 × (H2O taken up) on each face", "note": "Its faces have over 11 μC/cm² of uncancelled charge. Some of its molecules are on no cation, and its levels depend on how those are turned, so they aren't compared.", "r²SCAN+rVV10": -162.8, "r²SCAN": -134.3, "PBEsol": -164.4, "LDA": -332.8, "one-shot HSE06": -59.5}], "agreement": {"margin": 3.0, "all methods": {"on_each_member's_sign": {"agree": 4, "disagree": 2}, "on_each_pair's_order": {"agree": 15, "disagree": 0}}, "r²SCAN against r²SCAN+rVV10": {"on_each_member's_sign": {"agree": 6, "disagree": 0}, "on_each_pair's_order": {"agree": 15, "disagree": 0}, "mean_difference": -4.65, "mean_absolute_difference_as_percent_of_the_mean_size": 14.0, "mean_absolute_difference_in_changes_between_members_as_percent_of_their_mean_size": 13.9}, "PBEsol against r²SCAN+rVV10": {"on_each_member's_sign": {"agree": 6, "disagree": 0}, "on_each_pair's_order": {"agree": 15, "disagree": 0}, "mean_difference": -24.4, "mean_absolute_difference_as_percent_of_the_mean_size": 16.6, "mean_absolute_difference_in_changes_between_members_as_percent_of_their_mean_size": 11.8}, "LDA against r²SCAN+rVV10": {"on_each_member's_sign": {"agree": 5, "disagree": 1}, "on_each_pair's_order": {"agree": 15, "disagree": 0}, "mean_difference": -106.0, "mean_absolute_difference_as_percent_of_the_mean_size": 72.2, "mean_absolute_difference_in_changes_between_members_as_percent_of_their_mean_size": 24.5}, "one-shot HSE06 against r²SCAN+rVV10": {"on_each_member's_sign": {"agree": 5, "disagree": 1}, "on_each_pair's_order": {"agree": 15, "disagree": 0}, "mean_difference": 29.7, "mean_absolute_difference_as_percent_of_the_mean_size": 35.1, "mean_absolute_difference_in_changes_between_members_as_percent_of_their_mean_size": 30.8}}}, {"quantity": "the energy of the change from the bare film, against free H2O at 0 K, in eV for each (H2O taken up)", "methods_and_checks": ["Single points, in VASP unless another code is named, on r²SCAN+rVV10 structures that the learned potential PET-MAD searched, at 0 K with static nuclei. One-shot HSE06 is HSE06's energy and levels on r²SCAN+rVV10's orbitals, without self-consistency. r²SCAN+rVV10's adsorption energies of water, with no vibrations, against 10 heats measured on oxides' powders: 39% off on average (our mark is 25%), and 10 are too large in size; the changes between them are 59% off (mark 50%), and 26 of 33 go the right way. This missed our marks. r²SCAN+rVV10's adsorption energies of water and ammonia, with no vibrations, against 6 from thermal desorption off single faces of TiO2 and MgO: 24% off on average (our mark is 25%), and 5 are too large in size; the changes between them are 40% off (mark 50%), and 6 of 6 go the right way. This met our marks. r²SCAN+rVV10's surface energies with water, against 7 measured on powders: 62% off on average (our mark is 25%), and 0 are too large in size; the changes between them are 92% off (mark 50%), and 13 of 17 go the right way. This missed our marks. A search with twice the effort, from another seed, found a lower form, by over 0.02 J/m², in 3 of 34 films with an ending or moved ions that keep their phase. The largest gain was 0.09 J/m², or 8% of their mean surface energy. The records give the forms so found, but a film with no such start may have missed as much."], "members": [{"member": "1 × (H2O taken up) on each face", "note": "Its faces have over 11 μC/cm² of uncancelled charge.", "r²SCAN+rVV10": -1.721, "r²SCAN": -1.585, "PBEsol": -1.587, "LDA": -2.011, "one-shot HSE06": -1.453}, {"member": "2 × (H2O taken up) on each face", "note": "Its faces have over 11 μC/cm² of uncancelled charge.", "r²SCAN+rVV10": -1.525, "r²SCAN": -1.375, "PBEsol": -1.39, "LDA": -1.823, "one-shot HSE06": -1.221}, {"member": "3 × (H2O taken up) on each face", "note": "Its faces have over 11 μC/cm² of uncancelled charge.", "r²SCAN+rVV10": -1.437, "r²SCAN": -1.289, "PBEsol": -1.272, "LDA": -1.682, "one-shot HSE06": -1.123}, {"member": "4 × (H2O taken up) on each face", "note": "Its faces have over 11 μC/cm² of uncancelled charge. Some of its molecules are on no cation, and its levels depend on how those are turned, so they aren't compared.", "r²SCAN+rVV10": -1.302, "r²SCAN": -1.157, "PBEsol": -1.154, "LDA": -1.548, "one-shot HSE06": -0.991}, {"member": "5 × (H2O taken up) on each face", "note": "Its faces have over 11 μC/cm² of uncancelled charge. Some of its molecules are on no cation, and its levels depend on how those are turned, so they aren't compared.", "r²SCAN+rVV10": -1.189, "r²SCAN": -1.049, "PBEsol": -1.058, "LDA": -1.439, "one-shot HSE06": -0.887}, {"member": "6 × (H2O taken up) on each face", "note": "Its faces have over 11 μC/cm² of uncancelled charge. Some of its molecules are on no cation, and its levels depend on how those are turned, so they aren't compared.", "r²SCAN+rVV10": -1.121, "r²SCAN": -0.982, "PBEsol": -1.004, "LDA": -1.378, "one-shot HSE06": -0.821}], "agreement": {"margin": 0.03, "all methods": {"on_each_member's_sign": {"agree": 6, "disagree": 0}, "on_each_pair's_order": {"agree": 15, "disagree": 0}}, "r²SCAN against r²SCAN+rVV10": {"on_each_member's_sign": {"agree": 6, "disagree": 0}, "on_each_pair's_order": {"agree": 15, "disagree": 0}, "mean_difference": 0.143, "mean_absolute_difference_as_percent_of_the_mean_size": 10.3, "mean_absolute_difference_in_changes_between_members_as_percent_of_their_mean_size": 2.5}, "PBEsol against r²SCAN+rVV10": {"on_each_member's_sign": {"agree": 6, "disagree": 0}, "on_each_pair's_order": {"agree": 15, "disagree": 0}, "mean_difference": 0.138, "mean_absolute_difference_as_percent_of_the_mean_size": 10.0, "mean_absolute_difference_in_changes_between_members_as_percent_of_their_mean_size": 7.0}, "LDA against r²SCAN+rVV10": {"on_each_member's_sign": {"agree": 6, "disagree": 0}, "on_each_pair's_order": {"agree": 15, "disagree": 0}, "mean_difference": -0.264, "mean_absolute_difference_as_percent_of_the_mean_size": 19.1, "mean_absolute_difference_in_changes_between_members_as_percent_of_their_mean_size": 9.8}, "one-shot HSE06 against r²SCAN+rVV10": {"on_each_member's_sign": {"agree": 6, "disagree": 0}, "on_each_pair's_order": {"agree": 15, "disagree": 0}, "mean_difference": 0.3, "mean_absolute_difference_as_percent_of_the_mean_size": 21.7, "mean_absolute_difference_in_changes_between_members_as_percent_of_their_mean_size": 6.4}}}, {"quantity": "the film's energy over the compound's usual crystal, against free HF at 0 K, in meV per cation", "methods_and_checks": ["Single points, in VASP unless another code is named, on r²SCAN+rVV10 structures that the learned potential PET-MAD searched, at 0 K with static nuclei. One-shot HSE06 is HSE06's energy and levels on r²SCAN+rVV10's orbitals, without self-consistency. It hasn't been checked against measurements. A search with twice the effort, from another seed, found a lower form, by over 0.02 J/m², in 3 of 34 films with an ending or moved ions that keep their phase. The largest gain was 0.09 J/m², or 8% of their mean surface energy. The records give the forms so found, but a film with no such start may have missed as much."], "members": [{"member": "1 × (HF taken up) on each face", "note": "Its faces have over 11 μC/cm² of uncancelled charge.", "r²SCAN+rVV10": 282.9, "r²SCAN": 238.9, "PBEsol": 230.5, "LDA": 248.4, "one-shot HSE06": 230.7}, {"member": "4 × (HF taken up) on each face", "note": "Its faces have over 11 μC/cm² of uncancelled charge. Some of its molecules are on no cation, and its levels depend on how those are turned, so they aren't compared.", "r²SCAN+rVV10": -190.3, "r²SCAN": -201.0, "PBEsol": -173.5, "LDA": -253.5, "one-shot HSE06": -149.2}], "agreement": {"margin": 3.0, "all methods": {"on_each_member's_sign": {"agree": 2, "disagree": 0}, "on_each_pair's_order": {"agree": 1, "disagree": 0}}, "r²SCAN against r²SCAN+rVV10": {"on_each_member's_sign": {"agree": 2, "disagree": 0}, "on_each_pair's_order": {"agree": 1, "disagree": 0}, "mean_difference": -27.3, "mean_absolute_difference_as_percent_of_the_mean_size": 11.6, "mean_absolute_difference_in_changes_between_members_as_percent_of_their_mean_size": 7.0}, "PBEsol against r²SCAN+rVV10": {"on_each_member's_sign": {"agree": 2, "disagree": 0}, "on_each_pair's_order": {"agree": 1, "disagree": 0}, "mean_difference": -17.8, "mean_absolute_difference_as_percent_of_the_mean_size": 14.6, "mean_absolute_difference_in_changes_between_members_as_percent_of_their_mean_size": 14.6}, "LDA against r²SCAN+rVV10": {"on_each_member's_sign": {"agree": 2, "disagree": 0}, "on_each_pair's_order": {"agree": 1, "disagree": 0}, "mean_difference": -48.8, "mean_absolute_difference_as_percent_of_the_mean_size": 20.6, "mean_absolute_difference_in_changes_between_members_as_percent_of_their_mean_size": 6.1}, "one-shot HSE06 against r²SCAN+rVV10": {"on_each_member's_sign": {"agree": 2, "disagree": 0}, "on_each_pair's_order": {"agree": 1, "disagree": 0}, "mean_difference": -5.55, "mean_absolute_difference_as_percent_of_the_mean_size": 19.7, "mean_absolute_difference_in_changes_between_members_as_percent_of_their_mean_size": 19.7}}}, {"quantity": "the energy of the change from the bare film, against free HF at 0 K, in eV for each (HF taken up)", "methods_and_checks": ["Single points, in VASP unless another code is named, on r²SCAN+rVV10 structures that the learned potential PET-MAD searched, at 0 K with static nuclei. One-shot HSE06 is HSE06's energy and levels on r²SCAN+rVV10's orbitals, without self-consistency. It hasn't been checked against measurements. A search with twice the effort, from another seed, found a lower form, by over 0.02 J/m², in 3 of 34 films with an ending or moved ions that keep their phase. The largest gain was 0.09 J/m², or 8% of their mean surface energy. The records give the forms so found, but a film with no such start may have missed as much."], "members": [{"member": "1 × (HF taken up) on each face", "note": "Its faces have over 11 μC/cm² of uncancelled charge.", "r²SCAN+rVV10": -2.268, "r²SCAN": -2.162, "PBEsol": -2.072, "LDA": -2.454, "one-shot HSE06": -2.023}, {"member": "4 × (HF taken up) on each face", "note": "Its faces have over 11 μC/cm² of uncancelled charge. Some of its molecules are on no cation, and its levels depend on how those are turned, so they aren't compared.", "r²SCAN+rVV10": -1.75, "r²SCAN": -1.64, "PBEsol": -1.528, "LDA": -1.868, "one-shot HSE06": -1.456}], "agreement": {"margin": 0.03, "all methods": {"on_each_member's_sign": {"agree": 2, "disagree": 0}, "on_each_pair's_order": {"agree": 1, "disagree": 0}}, "r²SCAN against r²SCAN+rVV10": {"on_each_member's_sign": {"agree": 2, "disagree": 0}, "on_each_pair's_order": {"agree": 1, "disagree": 0}, "mean_difference": 0.108, "mean_absolute_difference_as_percent_of_the_mean_size": 5.4, "mean_absolute_difference_in_changes_between_members_as_percent_of_their_mean_size": 0.8}, "PBEsol against r²SCAN+rVV10": {"on_each_member's_sign": {"agree": 2, "disagree": 0}, "on_each_pair's_order": {"agree": 1, "disagree": 0}, "mean_difference": 0.209, "mean_absolute_difference_as_percent_of_the_mean_size": 10.4, "mean_absolute_difference_in_changes_between_members_as_percent_of_their_mean_size": 5.0}, "LDA against r²SCAN+rVV10": {"on_each_member's_sign": {"agree": 2, "disagree": 0}, "on_each_pair's_order": {"agree": 1, "disagree": 0}, "mean_difference": -0.152, "mean_absolute_difference_as_percent_of_the_mean_size": 7.6, "mean_absolute_difference_in_changes_between_members_as_percent_of_their_mean_size": 13.1}, "one-shot HSE06 against r²SCAN+rVV10": {"on_each_member's_sign": {"agree": 2, "disagree": 0}, "on_each_pair's_order": {"agree": 1, "disagree": 0}, "mean_difference": 0.269, "mean_absolute_difference_as_percent_of_the_mean_size": 13.4, "mean_absolute_difference_in_changes_between_members_as_percent_of_their_mean_size": 9.5}}}, {"quantity": "the film's energy over the compound's usual crystal, against free HCl at 0 K, in meV per cation", "methods_and_checks": ["Single points, in VASP unless another code is named, on r²SCAN+rVV10 structures that the learned potential PET-MAD searched, at 0 K with static nuclei. One-shot HSE06 is HSE06's energy and levels on r²SCAN+rVV10's orbitals, without self-consistency. It hasn't been checked against measurements. A search with twice the effort, from another seed, found a lower form, by over 0.02 J/m², in 3 of 34 films with an ending or moved ions that keep their phase. The largest gain was 0.09 J/m², or 8% of their mean surface energy. The records give the forms so found, but a film with no such start may have missed as much."], "members": [{"member": "1 × (HCl taken up) on each face", "note": "Its faces have over 11 μC/cm² of uncancelled charge.", "r²SCAN+rVV10": 310.5, "r²SCAN": 273.4, "PBEsol": 260.2, "LDA": 278.6, "one-shot HSE06": 260.3}, {"member": "3 × (HCl taken up) on each face", "note": "Its faces have over 11 μC/cm² of uncancelled charge.", "r²SCAN+rVV10": 40.8, "r²SCAN": 48.6, "PBEsol": 38.4, "LDA": -24.0, "one-shot HSE06": 70.4}], "agreement": {"margin": 3.0, "all methods": {"on_each_member's_sign": {"agree": 1, "disagree": 1}, "on_each_pair's_order": {"agree": 1, "disagree": 0}}, "r²SCAN against r²SCAN+rVV10": {"on_each_member's_sign": {"agree": 2, "disagree": 0}, "on_each_pair's_order": {"agree": 1, "disagree": 0}, "mean_difference": -14.7, "mean_absolute_difference_as_percent_of_the_mean_size": 12.8, "mean_absolute_difference_in_changes_between_members_as_percent_of_their_mean_size": 16.6}, "PBEsol against r²SCAN+rVV10": {"on_each_member's_sign": {"agree": 2, "disagree": 0}, "on_each_pair's_order": {"agree": 1, "disagree": 0}, "mean_difference": -26.4, "mean_absolute_difference_as_percent_of_the_mean_size": 15.0, "mean_absolute_difference_in_changes_between_members_as_percent_of_their_mean_size": 17.8}, "LDA against r²SCAN+rVV10": {"on_each_member's_sign": {"agree": 1, "disagree": 1}, "on_each_pair's_order": {"agree": 1, "disagree": 0}, "mean_difference": -48.3, "mean_absolute_difference_as_percent_of_the_mean_size": 27.5, "mean_absolute_difference_in_changes_between_members_as_percent_of_their_mean_size": 12.2}, "one-shot HSE06 against r²SCAN+rVV10": {"on_each_member's_sign": {"agree": 2, "disagree": 0}, "on_each_pair's_order": {"agree": 1, "disagree": 0}, "mean_difference": -10.3, "mean_absolute_difference_as_percent_of_the_mean_size": 22.7, "mean_absolute_difference_in_changes_between_members_as_percent_of_their_mean_size": 29.6}}}, {"quantity": "the energy of the change from the bare film, against free HCl at 0 K, in eV for each (HCl taken up)", "methods_and_checks": ["Single points, in VASP unless another code is named, on r²SCAN+rVV10 structures that the learned potential PET-MAD searched, at 0 K with static nuclei. One-shot HSE06 is HSE06's energy and levels on r²SCAN+rVV10's orbitals, without self-consistency. It hasn't been checked against measurements. A search with twice the effort, from another seed, found a lower form, by over 0.02 J/m², in 3 of 34 films with an ending or moved ions that keep their phase. The largest gain was 0.09 J/m², or 8% of their mean surface energy. The records give the forms so found, but a film with no such start may have missed as much."], "members": [{"member": "1 × (HCl taken up) on each face", "note": "Its faces have over 11 μC/cm² of uncancelled charge.", "r²SCAN+rVV10": -1.991, "r²SCAN": -1.817, "PBEsol": -1.775, "LDA": -2.152, "one-shot HSE06": -1.728}, {"member": "3 × (HCl taken up) on each face", "note": "Its faces have over 11 μC/cm² of uncancelled charge.", "r²SCAN+rVV10": -1.563, "r²SCAN": -1.355, "PBEsol": -1.331, "LDA": -1.726, "one-shot HSE06": -1.209}], "agreement": {"margin": 0.03, "all methods": {"on_each_member's_sign": {"agree": 2, "disagree": 0}, "on_each_pair's_order": {"agree": 1, "disagree": 0}}, "r²SCAN against r²SCAN+rVV10": {"on_each_member's_sign": {"agree": 2, "disagree": 0}, "on_each_pair's_order": {"agree": 1, "disagree": 0}, "mean_difference": 0.191, "mean_absolute_difference_as_percent_of_the_mean_size": 10.7, "mean_absolute_difference_in_changes_between_members_as_percent_of_their_mean_size": 7.9}, "PBEsol against r²SCAN+rVV10": {"on_each_member's_sign": {"agree": 2, "disagree": 0}, "on_each_pair's_order": {"agree": 1, "disagree": 0}, "mean_difference": 0.224, "mean_absolute_difference_as_percent_of_the_mean_size": 12.6, "mean_absolute_difference_in_changes_between_members_as_percent_of_their_mean_size": 3.7}, "LDA against r²SCAN+rVV10": {"on_each_member's_sign": {"agree": 2, "disagree": 0}, "on_each_pair's_order": {"agree": 1, "disagree": 0}, "mean_difference": -0.162, "mean_absolute_difference_as_percent_of_the_mean_size": 9.1, "mean_absolute_difference_in_changes_between_members_as_percent_of_their_mean_size": 0.5}, "one-shot HSE06 against r²SCAN+rVV10": {"on_each_member's_sign": {"agree": 2, "disagree": 0}, "on_each_pair's_order": {"agree": 1, "disagree": 0}, "mean_difference": 0.308, "mean_absolute_difference_as_percent_of_the_mean_size": 17.4, "mean_absolute_difference_in_changes_between_members_as_percent_of_their_mean_size": 21.3}}}, {"quantity": "the film's energy over the compound's usual crystal, against free NH3 at 0 K, in meV per cation", "methods_and_checks": ["Single points, in VASP unless another code is named, on r²SCAN+rVV10 structures that the learned potential PET-MAD searched, at 0 K with static nuclei. One-shot HSE06 is HSE06's energy and levels on r²SCAN+rVV10's orbitals, without self-consistency. r²SCAN+rVV10's adsorption energies of water, with no vibrations, against 10 heats measured on oxides' powders: 39% off on average (our mark is 25%), and 10 are too large in size; the changes between them are 59% off (mark 50%), and 26 of 33 go the right way. This missed our marks. r²SCAN+rVV10's adsorption energies of water and ammonia, with no vibrations, against 6 from thermal desorption off single faces of TiO2 and MgO: 24% off on average (our mark is 25%), and 5 are too large in size; the changes between them are 40% off (mark 50%), and 6 of 6 go the right way. This met our marks. r²SCAN+rVV10's surface energies with water, against 7 measured on powders: 62% off on average (our mark is 25%), and 0 are too large in size; the changes between them are 92% off (mark 50%), and 13 of 17 go the right way. This missed our marks. A search with twice the effort, from another seed, found a lower form, by over 0.02 J/m², in 3 of 34 films with an ending or moved ions that keep their phase. The largest gain was 0.09 J/m², or 8% of their mean surface energy. The records give the forms so found, but a film with no such start may have missed as much."], "members": [{"member": "1 × (NH3 taken up) on each face", "note": "Its faces have over 11 μC/cm² of uncancelled charge.", "r²SCAN+rVV10": 361.6, "r²SCAN": 323.1, "PBEsol": 300.9, "LDA": 319.6, "one-shot HSE06": 313.7}, {"member": "3 × (NH3 taken up) on each face", "note": "Its faces have over 11 μC/cm² of uncancelled charge. The first empty level of the film lies so near the vacuum's that it may be a state of the vacuum.", "r²SCAN+rVV10": 180.4, "r²SCAN": 180.8, "PBEsol": 147.7, "LDA": 85.0, "one-shot HSE06": 207.9}], "agreement": {"margin": 3.0, "all methods": {"on_each_member's_sign": {"agree": 2, "disagree": 0}, "on_each_pair's_order": {"agree": 1, "disagree": 0}}, "r²SCAN against r²SCAN+rVV10": {"on_each_member's_sign": {"agree": 2, "disagree": 0}, "on_each_pair's_order": {"agree": 1, "disagree": 0}, "mean_difference": -19.0, "mean_absolute_difference_as_percent_of_the_mean_size": 7.2, "mean_absolute_difference_in_changes_between_members_as_percent_of_their_mean_size": 21.5}, "PBEsol against r²SCAN+rVV10": {"on_each_member's_sign": {"agree": 2, "disagree": 0}, "on_each_pair's_order": {"agree": 1, "disagree": 0}, "mean_difference": -46.7, "mean_absolute_difference_as_percent_of_the_mean_size": 17.2, "mean_absolute_difference_in_changes_between_members_as_percent_of_their_mean_size": 15.5}, "LDA against r²SCAN+rVV10": {"on_each_member's_sign": {"agree": 2, "disagree": 0}, "on_each_pair's_order": {"agree": 1, "disagree": 0}, "mean_difference": -68.7, "mean_absolute_difference_as_percent_of_the_mean_size": 25.4, "mean_absolute_difference_in_changes_between_members_as_percent_of_their_mean_size": 29.5}, "one-shot HSE06 against r²SCAN+rVV10": {"on_each_member's_sign": {"agree": 2, "disagree": 0}, "on_each_pair's_order": {"agree": 1, "disagree": 0}, "mean_difference": -10.2, "mean_absolute_difference_as_percent_of_the_mean_size": 13.9, "mean_absolute_difference_in_changes_between_members_as_percent_of_their_mean_size": 41.6}}}, {"quantity": "the energy of the change from the bare film, against free NH3 at 0 K, in eV for each (NH3 taken up)", "methods_and_checks": ["Single points, in VASP unless another code is named, on r²SCAN+rVV10 structures that the learned potential PET-MAD searched, at 0 K with static nuclei. One-shot HSE06 is HSE06's energy and levels on r²SCAN+rVV10's orbitals, without self-consistency. r²SCAN+rVV10's adsorption energies of water, with no vibrations, against 10 heats measured on oxides' powders: 39% off on average (our mark is 25%), and 10 are too large in size; the changes between them are 59% off (mark 50%), and 26 of 33 go the right way. This missed our marks. r²SCAN+rVV10's adsorption energies of water and ammonia, with no vibrations, against 6 from thermal desorption off single faces of TiO2 and MgO: 24% off on average (our mark is 25%), and 5 are too large in size; the changes between them are 40% off (mark 50%), and 6 of 6 go the right way. This met our marks. r²SCAN+rVV10's surface energies with water, against 7 measured on powders: 62% off on average (our mark is 25%), and 0 are too large in size; the changes between them are 92% off (mark 50%), and 13 of 17 go the right way. This missed our marks. A search with twice the effort, from another seed, found a lower form, by over 0.02 J/m², in 3 of 34 films with an ending or moved ions that keep their phase. The largest gain was 0.09 J/m², or 8% of their mean surface energy. The records give the forms so found, but a film with no such start may have missed as much."], "members": [{"member": "1 × (NH3 taken up) on each face", "note": "Its faces have over 11 μC/cm² of uncancelled charge.", "r²SCAN+rVV10": -1.48, "r²SCAN": -1.32, "PBEsol": -1.369, "LDA": -1.742, "one-shot HSE06": -1.193}, {"member": "3 × (NH3 taken up) on each face", "note": "Its faces have over 11 μC/cm² of uncancelled charge. The first empty level of the film lies so near the vacuum's that it may be a state of the vacuum.", "r²SCAN+rVV10": -1.097, "r²SCAN": -0.914, "PBEsol": -0.967, "LDA": -1.363, "one-shot HSE06": -0.751}], "agreement": {"margin": 0.03, "all methods": {"on_each_member's_sign": {"agree": 2, "disagree": 0}, "on_each_pair's_order": {"agree": 1, "disagree": 0}}, "r²SCAN against r²SCAN+rVV10": {"on_each_member's_sign": {"agree": 2, "disagree": 0}, "on_each_pair's_order": {"agree": 1, "disagree": 0}, "mean_difference": 0.171, "mean_absolute_difference_as_percent_of_the_mean_size": 13.3, "mean_absolute_difference_in_changes_between_members_as_percent_of_their_mean_size": 6.0}, "PBEsol against r²SCAN+rVV10": {"on_each_member's_sign": {"agree": 2, "disagree": 0}, "on_each_pair's_order": {"agree": 1, "disagree": 0}, "mean_difference": 0.12, "mean_absolute_difference_as_percent_of_the_mean_size": 9.4, "mean_absolute_difference_in_changes_between_members_as_percent_of_their_mean_size": 5.0}, "LDA against r²SCAN+rVV10": {"on_each_member's_sign": {"agree": 2, "disagree": 0}, "on_each_pair's_order": {"agree": 1, "disagree": 0}, "mean_difference": -0.264, "mean_absolute_difference_as_percent_of_the_mean_size": 20.5, "mean_absolute_difference_in_changes_between_members_as_percent_of_their_mean_size": 1.0}, "one-shot HSE06 against r²SCAN+rVV10": {"on_each_member's_sign": {"agree": 2, "disagree": 0}, "on_each_pair's_order": {"agree": 1, "disagree": 0}, "mean_difference": 0.316, "mean_absolute_difference_as_percent_of_the_mean_size": 24.6, "mean_absolute_difference_in_changes_between_members_as_percent_of_their_mean_size": 15.4}}}, {"quantity": "the film's energy over the compound's usual crystal, against free HF and H2O at 0 K, in meV per cation", "methods_and_checks": ["Single points, in VASP unless another code is named, on r²SCAN+rVV10 structures that the learned potential PET-MAD searched, at 0 K with static nuclei. One-shot HSE06 is HSE06's energy and levels on r²SCAN+rVV10's orbitals, without self-consistency. It hasn't been checked against measurements. A search with twice the effort, from another seed, found a lower form, by over 0.02 J/m², in 3 of 34 films with an ending or moved ions that keep their phase. The largest gain was 0.09 J/m², or 8% of their mean surface energy. The records give the forms so found, but a film with no such start may have missed as much."], "members": [{"member": "1 × (O replaced by 2 F) on each face", "note": "Its faces have over 11 μC/cm² of uncancelled charge.", "r²SCAN+rVV10": 261.2, "r²SCAN": 212.3, "PBEsol": 216.6, "LDA": 245.9, "one-shot HSE06": 206.8}, {"member": "2 × (O replaced by 2 F) on each face", "note": "Its faces have over 11 μC/cm² of uncancelled charge.", "r²SCAN+rVV10": 66.3, "r²SCAN": 27.6, "PBEsol": 56.2, "LDA": 55.7, "one-shot HSE06": 48.5}, {"member": "4 × (O replaced by 2 F) on each face", "note": "Its faces have over 11 μC/cm² of uncancelled charge.", "r²SCAN+rVV10": -247.2, "r²SCAN": -282.2, "PBEsol": -208.9, "LDA": -254.3, "one-shot HSE06": -226.2}], "agreement": {"margin": 3.0, "all methods": {"on_each_member's_sign": {"agree": 3, "disagree": 0}, "on_each_pair's_order": {"agree": 3, "disagree": 0}}, "r²SCAN against r²SCAN+rVV10": {"on_each_member's_sign": {"agree": 3, "disagree": 0}, "on_each_pair's_order": {"agree": 3, "disagree": 0}, "mean_difference": -40.9, "mean_absolute_difference_as_percent_of_the_mean_size": 21.3, "mean_absolute_difference_in_changes_between_members_as_percent_of_their_mean_size": 2.7}, "PBEsol against r²SCAN+rVV10": {"on_each_member's_sign": {"agree": 3, "disagree": 0}, "on_each_pair's_order": {"agree": 3, "disagree": 0}, "mean_difference": -5.47, "mean_absolute_difference_as_percent_of_the_mean_size": 16.2, "mean_absolute_difference_in_changes_between_members_as_percent_of_their_mean_size": 16.3}, "LDA against r²SCAN+rVV10": {"on_each_member's_sign": {"agree": 3, "disagree": 0}, "on_each_pair's_order": {"agree": 3, "disagree": 0}, "mean_difference": -11.0, "mean_absolute_difference_as_percent_of_the_mean_size": 5.7, "mean_absolute_difference_in_changes_between_members_as_percent_of_their_mean_size": 1.6}, "one-shot HSE06 against r²SCAN+rVV10": {"on_each_member's_sign": {"agree": 3, "disagree": 0}, "on_each_pair's_order": {"agree": 3, "disagree": 0}, "mean_difference": -17.1, "mean_absolute_difference_as_percent_of_the_mean_size": 16.2, "mean_absolute_difference_in_changes_between_members_as_percent_of_their_mean_size": 14.8}}}, {"quantity": "the energy of the change from the bare film, against free HF and H2O at 0 K, in eV for each (O replaced by 2 F)", "methods_and_checks": ["Single points, in VASP unless another code is named, on r²SCAN+rVV10 structures that the learned potential PET-MAD searched, at 0 K with static nuclei. One-shot HSE06 is HSE06's energy and levels on r²SCAN+rVV10's orbitals, without self-consistency. It hasn't been checked against measurements. A search with twice the effort, from another seed, found a lower form, by over 0.02 J/m², in 3 of 34 films with an ending or moved ions that keep their phase. The largest gain was 0.09 J/m², or 8% of their mean surface energy. The records give the forms so found, but a film with no such start may have missed as much."], "members": [{"member": "1 × (O replaced by 2 F) on each face", "note": "Its faces have over 11 μC/cm² of uncancelled charge.", "r²SCAN+rVV10": -2.485, "r²SCAN": -2.427, "PBEsol": -2.212, "LDA": -2.48, "one-shot HSE06": -2.263}, {"member": "2 × (O replaced by 2 F) on each face", "note": "Its faces have over 11 μC/cm² of uncancelled charge.", "r²SCAN+rVV10": -2.217, "r²SCAN": -2.138, "PBEsol": -1.907, "LDA": -2.19, "one-shot HSE06": -1.923}, {"member": "4 × (O replaced by 2 F) on each face", "note": "Its faces have over 11 μC/cm² of uncancelled charge.", "r²SCAN+rVV10": -1.892, "r²SCAN": -1.843, "PBEsol": -1.617, "LDA": -1.87, "one-shot HSE06": -1.648}], "agreement": {"margin": 0.03, "all methods": {"on_each_member's_sign": {"agree": 3, "disagree": 0}, "on_each_pair's_order": {"agree": 3, "disagree": 0}}, "r²SCAN against r²SCAN+rVV10": {"on_each_member's_sign": {"agree": 3, "disagree": 0}, "on_each_pair's_order": {"agree": 3, "disagree": 0}, "mean_difference": 0.062, "mean_absolute_difference_as_percent_of_the_mean_size": 2.8, "mean_absolute_difference_in_changes_between_members_as_percent_of_their_mean_size": 5.1}, "PBEsol against r²SCAN+rVV10": {"on_each_member's_sign": {"agree": 3, "disagree": 0}, "on_each_pair's_order": {"agree": 3, "disagree": 0}, "mean_difference": 0.286, "mean_absolute_difference_as_percent_of_the_mean_size": 13.0, "mean_absolute_difference_in_changes_between_members_as_percent_of_their_mean_size": 6.2}, "LDA against r²SCAN+rVV10": {"on_each_member's_sign": {"agree": 3, "disagree": 0}, "on_each_pair's_order": {"agree": 3, "disagree": 0}, "mean_difference": 0.018, "mean_absolute_difference_as_percent_of_the_mean_size": 0.8, "mean_absolute_difference_in_changes_between_members_as_percent_of_their_mean_size": 3.7}, "one-shot HSE06 against r²SCAN+rVV10": {"on_each_member's_sign": {"agree": 3, "disagree": 0}, "on_each_pair's_order": {"agree": 3, "disagree": 0}, "mean_difference": 0.253, "mean_absolute_difference_as_percent_of_the_mean_size": 11.5, "mean_absolute_difference_in_changes_between_members_as_percent_of_their_mean_size": 12.1}}}, {"quantity": "the film's energy over the compound's usual crystal, against free NH3 and H2O at 0 K, in meV per cation", "methods_and_checks": ["Single points, in VASP unless another code is named, on r²SCAN+rVV10 structures that the learned potential PET-MAD searched, at 0 K with static nuclei. One-shot HSE06 is HSE06's energy and levels on r²SCAN+rVV10's orbitals, without self-consistency. It hasn't been checked against measurements. A search with twice the effort, from another seed, found a lower form, by over 0.02 J/m², in 3 of 34 films with an ending or moved ions that keep their phase. The largest gain was 0.09 J/m², or 8% of their mean surface energy. The records give the forms so found, but a film with no such start may have missed as much."], "members": [{"member": "2 × (O replaced by NH) on each face", "note": "Its faces have over 11 μC/cm² of uncancelled charge.", "r²SCAN+rVV10": 702.5, "r²SCAN": 654.4, "PBEsol": 613.4, "LDA": 671.1, "one-shot HSE06": 615.3}, {"member": "4 × (O replaced by NH) on each face", "note": "Its faces have over 11 μC/cm² of uncancelled charge.", "r²SCAN+rVV10": 937.2, "r²SCAN": 896.6, "PBEsol": 824.1, "LDA": 879.5, "one-shot HSE06": 839.5}, {"member": "1 × (3 O replaced by 2 N) on each face", "note": "Its faces have over 11 μC/cm² of uncancelled charge.", "r²SCAN+rVV10": 1015.0, "r²SCAN": 950.1, "PBEsol": 878.7, "LDA": 976.1, "one-shot HSE06": 881.1}], "agreement": {"margin": 3.0, "all methods": {"on_each_member's_sign": {"agree": 3, "disagree": 0}, "on_each_pair's_order": {"agree": 3, "disagree": 0}}, "r²SCAN against r²SCAN+rVV10": {"on_each_member's_sign": {"agree": 3, "disagree": 0}, "on_each_pair's_order": {"agree": 3, "disagree": 0}, "mean_difference": -51.2, "mean_absolute_difference_as_percent_of_the_mean_size": 5.8, "mean_absolute_difference_in_changes_between_members_as_percent_of_their_mean_size": 7.8}, "PBEsol against r²SCAN+rVV10": {"on_each_member's_sign": {"agree": 3, "disagree": 0}, "on_each_pair's_order": {"agree": 3, "disagree": 0}, "mean_difference": -113.0, "mean_absolute_difference_as_percent_of_the_mean_size": 12.8, "mean_absolute_difference_in_changes_between_members_as_percent_of_their_mean_size": 15.1}, "LDA against r²SCAN+rVV10": {"on_each_member's_sign": {"agree": 3, "disagree": 0}, "on_each_pair's_order": {"agree": 3, "disagree": 0}, "mean_difference": -42.7, "mean_absolute_difference_as_percent_of_the_mean_size": 4.8, "mean_absolute_difference_in_changes_between_members_as_percent_of_their_mean_size": 8.4}, "one-shot HSE06 against r²SCAN+rVV10": {"on_each_member's_sign": {"agree": 3, "disagree": 0}, "on_each_pair's_order": {"agree": 3, "disagree": 0}, "mean_difference": -106.0, "mean_absolute_difference_as_percent_of_the_mean_size": 12.0, "mean_absolute_difference_in_changes_between_members_as_percent_of_their_mean_size": 14.9}}}, {"quantity": "the energy of the change from the bare film, against free NH3 and H2O at 0 K, in eV for each (O replaced by NH)", "methods_and_checks": ["Single points, in VASP unless another code is named, on r²SCAN+rVV10 structures that the learned potential PET-MAD searched, at 0 K with static nuclei. One-shot HSE06 is HSE06's energy and levels on r²SCAN+rVV10's orbitals, without self-consistency. It hasn't been checked against measurements. A search with twice the effort, from another seed, found a lower form, by over 0.02 J/m², in 3 of 34 films with an ending or moved ions that keep their phase. The largest gain was 0.09 J/m², or 8% of their mean surface energy. The records give the forms so found, but a film with no such start may have missed as much."], "members": [{"member": "2 × (O replaced by NH) on each face", "note": "Its faces have over 11 μC/cm² of uncancelled charge.", "r²SCAN+rVV10": 0.964, "r²SCAN": 0.997, "PBEsol": 0.878, "LDA": 0.887, "one-shot HSE06": 0.911}, {"member": "4 × (O replaced by NH) on each face", "note": "Its faces have over 11 μC/cm² of uncancelled charge.", "r²SCAN+rVV10": 1.069, "r²SCAN": 1.104, "PBEsol": 0.966, "LDA": 0.964, "one-shot HSE06": 1.016}], "agreement": {"margin": 0.03, "all methods": {"on_each_member's_sign": {"agree": 2, "disagree": 0}, "on_each_pair's_order": {"agree": 1, "disagree": 0}}, "r²SCAN against r²SCAN+rVV10": {"on_each_member's_sign": {"agree": 2, "disagree": 0}, "on_each_pair's_order": {"agree": 1, "disagree": 0}, "mean_difference": 0.034, "mean_absolute_difference_as_percent_of_the_mean_size": 3.3, "mean_absolute_difference_in_changes_between_members_as_percent_of_their_mean_size": 1.9}, "PBEsol against r²SCAN+rVV10": {"on_each_member's_sign": {"agree": 2, "disagree": 0}, "on_each_pair's_order": {"agree": 1, "disagree": 0}, "mean_difference": -0.0945, "mean_absolute_difference_as_percent_of_the_mean_size": 9.3, "mean_absolute_difference_in_changes_between_members_as_percent_of_their_mean_size": 16.2}, "LDA against r²SCAN+rVV10": {"on_each_member's_sign": {"agree": 2, "disagree": 0}, "on_each_pair's_order": {"agree": 1, "disagree": 0}, "mean_difference": -0.091, "mean_absolute_difference_as_percent_of_the_mean_size": 9.0, "mean_absolute_difference_in_changes_between_members_as_percent_of_their_mean_size": 26.7}, "one-shot HSE06 against r²SCAN+rVV10": {"on_each_member's_sign": {"agree": 2, "disagree": 0}, "on_each_pair's_order": {"agree": 1, "disagree": 0}, "mean_difference": -0.053, "mean_absolute_difference_as_percent_of_the_mean_size": 5.2, "mean_absolute_difference_in_changes_between_members_as_percent_of_their_mean_size": 0.0}}}, {"quantity": "the film's energy over the compound's usual crystal, against free O2 at 0 K, in meV per cation", "methods_and_checks": ["Single points, in VASP unless another code is named, on r²SCAN+rVV10 structures that the learned potential PET-MAD searched, at 0 K with static nuclei. One-shot HSE06 is HSE06's energy and levels on r²SCAN+rVV10's orbitals, without self-consistency. It hasn't been checked against measurements. A search with twice the effort, from another seed, found a lower form, by over 0.02 J/m², in 3 of 34 films with an ending or moved ions that keep their phase. The largest gain was 0.09 J/m², or 8% of their mean surface energy. The records give the forms so found, but a film with no such start may have missed as much."], "members": [{"member": "1 × (O added as a peroxide) on each face", "note": "A film that we count as having left this phase is 0.02 J/m² lower in r²SCAN+rVV10. Its faces have over 11 μC/cm² of uncancelled charge.", "r²SCAN+rVV10": 517.7, "r²SCAN": 473.1, "PBEsol": 443.1, "LDA": 470.9, "one-shot HSE06": 466.5}, {"member": "4 × (O added as a peroxide) on each face", "note": "Its faces have over 11 μC/cm² of uncancelled charge.", "r²SCAN+rVV10": 685.2, "r²SCAN": 672.1, "PBEsol": 580.4, "LDA": 506.4, "one-shot HSE06": 707.1}], "agreement": {"margin": 3.0, "all methods": {"on_each_member's_sign": {"agree": 2, "disagree": 0}, "on_each_pair's_order": {"agree": 1, "disagree": 0}}, "r²SCAN against r²SCAN+rVV10": {"on_each_member's_sign": {"agree": 2, "disagree": 0}, "on_each_pair's_order": {"agree": 1, "disagree": 0}, "mean_difference": -28.9, "mean_absolute_difference_as_percent_of_the_mean_size": 4.8, "mean_absolute_difference_in_changes_between_members_as_percent_of_their_mean_size": 18.8}, "PBEsol against r²SCAN+rVV10": {"on_each_member's_sign": {"agree": 2, "disagree": 0}, "on_each_pair's_order": {"agree": 1, "disagree": 0}, "mean_difference": -89.7, "mean_absolute_difference_as_percent_of_the_mean_size": 14.9, "mean_absolute_difference_in_changes_between_members_as_percent_of_their_mean_size": 18.0}, "LDA against r²SCAN+rVV10": {"on_each_member's_sign": {"agree": 2, "disagree": 0}, "on_each_pair's_order": {"agree": 1, "disagree": 0}, "mean_difference": -113.0, "mean_absolute_difference_as_percent_of_the_mean_size": 18.8, "mean_absolute_difference_in_changes_between_members_as_percent_of_their_mean_size": 78.8}, "one-shot HSE06 against r²SCAN+rVV10": {"on_each_member's_sign": {"agree": 2, "disagree": 0}, "on_each_pair's_order": {"agree": 1, "disagree": 0}, "mean_difference": -14.7, "mean_absolute_difference_as_percent_of_the_mean_size": 6.1, "mean_absolute_difference_in_changes_between_members_as_percent_of_their_mean_size": 43.6}}}, {"quantity": "the energy of the change from the bare film, against free O2 at 0 K, in eV for each (O added as a peroxide)", "methods_and_checks": ["Single points, in VASP unless another code is named, on r²SCAN+rVV10 structures that the learned potential PET-MAD searched, at 0 K with static nuclei. One-shot HSE06 is HSE06's energy and levels on r²SCAN+rVV10's orbitals, without self-consistency. It hasn't been checked against measurements. A search with twice the effort, from another seed, found a lower form, by over 0.02 J/m², in 3 of 34 films with an ending or moved ions that keep their phase. The largest gain was 0.09 J/m², or 8% of their mean surface energy. The records give the forms so found, but a film with no such start may have missed as much."], "members": [{"member": "1 × (O added as a peroxide) on each face", "note": "A film that we count as having left this phase is 0.02 J/m² lower in r²SCAN+rVV10. Its faces have over 11 μC/cm² of uncancelled charge.", "r²SCAN+rVV10": 0.081, "r²SCAN": 0.18, "PBEsol": 0.054, "LDA": -0.229, "one-shot HSE06": 0.334}, {"member": "4 × (O added as a peroxide) on each face", "note": "Its faces have over 11 μC/cm² of uncancelled charge.", "r²SCAN+rVV10": 0.439, "r²SCAN": 0.543, "PBEsol": 0.357, "LDA": 0.031, "one-shot HSE06": 0.685}], "agreement": {"margin": 0.03, "all methods": {"on_each_member's_sign": {"agree": 1, "disagree": 1}, "on_each_pair's_order": {"agree": 1, "disagree": 0}}, "r²SCAN against r²SCAN+rVV10": {"on_each_member's_sign": {"agree": 2, "disagree": 0}, "on_each_pair's_order": {"agree": 1, "disagree": 0}, "mean_difference": 0.102, "mean_absolute_difference_as_percent_of_the_mean_size": 39.0, "mean_absolute_difference_in_changes_between_members_as_percent_of_their_mean_size": 1.4}, "PBEsol against r²SCAN+rVV10": {"on_each_member's_sign": {"agree": 2, "disagree": 0}, "on_each_pair's_order": {"agree": 1, "disagree": 0}, "mean_difference": -0.0545, "mean_absolute_difference_as_percent_of_the_mean_size": 21.0, "mean_absolute_difference_in_changes_between_members_as_percent_of_their_mean_size": 15.4}, "LDA against r²SCAN+rVV10": {"on_each_member's_sign": {"agree": 1, "disagree": 1}, "on_each_pair's_order": {"agree": 1, "disagree": 0}, "mean_difference": -0.359, "mean_absolute_difference_as_percent_of_the_mean_size": 138.1, "mean_absolute_difference_in_changes_between_members_as_percent_of_their_mean_size": 27.4}, "one-shot HSE06 against r²SCAN+rVV10": {"on_each_member's_sign": {"agree": 2, "disagree": 0}, "on_each_pair's_order": {"agree": 1, "disagree": 0}, "mean_difference": 0.25, "mean_absolute_difference_as_percent_of_the_mean_size": 96.0, "mean_absolute_difference_in_changes_between_members_as_percent_of_their_mean_size": 2.0}}}]}